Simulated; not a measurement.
{"formula": "Y4ScAg", "space_group": "P4/mmm", "property": "plasma frequency and Fermi velocity", "method": {"name": "r²SCAN", "program": "The DFT code and BoltzTraP2 26.3.1", "known_error": "In our tests on 28 metals, its plasma frequencies missed the measured ones by 13% in the median and were mostly too high, most of all in the magnets Fe and FeSn, at 1.7 and 2.6 times the measured."}, "notes": ["BoltzTraP2 interpolated the bands from 128 irreducible k-points. The sums over the Fermi surface are at 300 K, without spin–orbit coupling. The plasma frequency is Drude's, unscreened. All electrons are taken to have one mean free path λ, which isn't calculated. Correlations that make electrons heavier are left out.", "These are the figures of the magnetic order that is given, and can change much with that order.", "The remaining notes are on the crystal's structure and ground state.", "r²SCAN can give a metal moments that are too large, or that the real one lacks, and can choose the wrong order."], "values": {"plasma_frequency_eV": 2.85, "rms_fermi_velocity_1e5_m_per_s": 2.95, "resistivity_times_mean_free_path_1e-16_ohm_m2": 19.7, "lowest_plasma_frequency_eV": 1.38, "highest_plasma_frequency_eV": 3.35, "resistivity_times_mean_free_path_along_best_axis_1e-16_ohm_m2": 14.4, "resistivity_times_mean_free_path_along_worst_axis_1e-16_ohm_m2": 71.3, "spin_polarisation_of_current_percent": -19}, "structure": {"cell": {"a": 3.637, "c": 13.104}, "sites": [["Y", "2g", 0, 0, 0.3614], ["Y", "2h", 0.5, 0.5, 0.1737], ["Sc", "1a", 0, 0, 0], ["Ag", "1d", 0.5, 0.5, 0.5]], "relaxed_in": "r²SCAN", "starting_structure": "a calculated one from the Alexandria database"}, "ground_state": {"method": "r²SCAN", "program": "dft", "energy_above_hull_meV_per_atom": 55, "magnetic_order": "ferrimagnetic"}, "notes_on_the_results": {"notes": ["The plasma frequency is 3.35 eV in the ab plane and 1.38 along c, with a root mean square of 2.85.", "The resistivity times λ is 14.4 × 10⁻¹⁶ Ω m² in the ab plane and 71.3 along c, with a harmonic mean of 19.7.", "The mean plasma frequency is 1.81 eV for the majority spin and 2.20 eV for the minority spin, which add in squares. In these sums the two spins have 0.47 and 0.56 states per eV and atom, with root-mean-square velocities of 2.77 and 3.10 × 10⁵ m/s. With one relaxation time, the current's spin polarisation is 19%, in favour of the minority spin."]}, "run_times": {"this_property": ["r²SCAN single point with band energies, 3 runs (6 atoms, 512 k-points, spin-polarised): from 14 s (bands at 60 k-points) to 18 s (bands at 320 k-points) on 16 vCPUs (AMD EPYC), summing to 46 s.", "BoltzTraP2, band interpolation and Boltzmann transport, 2 runs (6 atoms, 12 bands): 3 s (60 irreducible k-points) and 4 s (128 irreducible k-points) on 4 vCPUs (AMD EPYC).", "Together these used 13 vCPU-minutes."]}}